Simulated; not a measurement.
{"formula": "Pd4Pt2B", "space_group": "Fddd", "property": "Bader charges", "method": {"name": "r²SCAN, with Bader's analysis of the density", "program": "our DFT code", "known_error": "In our tests on over 100 crystals, our DFT code's and VASP's mean charges of an element differed by 0.01 e in the median, and by about 0.3 e at most, in perchlorates, where our DFT code's match a calculation with all the electrons."}, "notes": ["A Bader charge is not an oxidation state: in a salt it's usually smaller, and in an alloy it also counts how the atoms share the space.", "Our own script averages the atoms' charges, and gives any maximum of the density on a bond between two like atoms of a non-metal or metalloid to those atoms.", "Electrons between the atoms, as in an electride, count as an atom's unless the density has a maximum there.", "The values leave out spin–orbit coupling."], "values": {"mean_charges_e": {"Pd": 0.0, "Pt": -0.29, "B": 0.57}, "mean_basin_volumes_Å3": {"Pd": 14.9, "Pt": 17.2, "B": 5.0}}, "structure": {"origin_choice": 2, "cell": {"a": 5.764, "b": 7.993, "c": 17.169}, "sites": [["Pd", "32h", 0.1173, 0.3745, 0.9602], ["Pt", "16f", 0.125, 0.3797, 0.125], ["B", "8a", 0.125, 0.125, 0.125]], "relaxed_in": "r²SCAN", "starting_structure": "a calculated one, made by putting other elements into a structure from the Materials Project or the Crystallography Open Database and relaxing it with the learned potential PET-OMat"}, "ground_state": {"method": "r²SCAN", "program": "our DFT code", "energy_above_hull_meV_per_atom": 3, "magnetic_order": "none"}, "run_times": {"this_property": ["Our DFT code, r²SCAN single point with Bader charges (14 atoms, 432 k-points): 26 s on 16 vCPUs (AMD EPYC)."]}}